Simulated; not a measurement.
{"formula": "Li2YNpS4", "space_group": "P2/m", "property": "band gap", "method": {"name": "HSE06, without phonons or spin–orbit coupling", "program": "dft", "known_error": "We have no test on such magnets, and in our tests on four magnetic dioxides of actinides HSE06 missed the measured gap by 0.3 eV on average."}, "notes": ["Whether the gap is direct is judged in the zone of the magnetic cell, which is twice as large as the crystal's primitive cell and folds its bands.", "HSE06 with spin–orbit coupling isn't set up here for magnets.", "Spin–orbit coupling, which is left out, splits a partly filled f shell, and may change this gap markedly.", "The remaining notes are on the crystal's structure and ground state.", "A partly filled 5f shell has several states in r²SCAN, and a calculation can end in one that is up to 0.1 eV per atom above the lowest, with another gap and another ranking of the magnetic orders.", "The ground state's moments on neptunium are the spins alone, without the orbital moments that spin–orbit coupling brings. The real moments on neptunium, and their order, may be quite different, or they may vanish.", "r²SCAN puts the filled 5f levels of neptunium too high and the empty ones too low, so the real gap may be much wider than r²SCAN's.", "r²SCAN can choose the wrong magnetic order, or give one to a crystal that really has none."], "caution": "The crystal's structure or ground state is in some doubt; see the notes after the results.", "values": {"band_gap_eV": 1.8, "gap_type": "indirect", "least_direct_gap_eV": 1.87, "band_gap_with_spin_orbit_eV": null}, "structure": {"cell": {"a": 6.596, "b": 3.971, "c": 6.882, "beta": 110.34}, "sites": [["Li", "1a", 0, 0, 0], ["Li", "1f", 0, 0.5, 0.5], ["Y", "1e", 0.5, 0.5, 0], ["Np", "1g", 0.5, 0, 0.5], ["S", "2m", 0.2488, 0, 0.7553], ["S", "2n", 0.2466, 0.5, 0.2426]], "relaxed_in": "r²SCAN", "starting_structure": "a calculated one from the Alexandria database"}, "ground_state": {"method": "r²SCAN", "program": "dft", "energy_above_hull_meV_per_atom": 22, "band_gap_eV": 0.82, "band_gap_with_spin_orbit_eV": 0.53, "magnetic_order": "antiferromagnetic", "kind_of_order_is_decided_in_this_method": false}, "notes_on_the_results": {"notes": ["The remaining notes are on the crystal's structure and ground state.", "A run with spin–orbit coupling can settle in several states, so it was started both afresh and from the saved density of a run without the coupling. The two ended 4 meV per Np atom apart, which is too close to rank. The values with the coupling are those of the start from the density, and the fresh start had a gap of 0.65 eV. These starts can't rule out a still lower state. Each run that read the density was on the DFT code, and its time includes a repeat of the run that saved it.", "The magnetic order is undecided, since the states that were compared may fill their orbitals differently."]}, "run_times": {"this_property": ["HSE06 single point with band energies, 2 runs (16 atoms, 3×3×3 k-mesh, bands at 5 k-points, spin-polarised): 4.8 to 8.2 min each on 16 vCPUs (Intel Xeon).", "PBEsol+U single point, 2 runs (16 atoms, 9 k-points, spin-polarised): 8 to 81 s each on 4 vCPUs (Intel Xeon).", "PBEsol+U search for the lowest filling of the orbitals (16 atoms, 9 k-points, spin-polarised, light settings): 23 s on 4 vCPUs (Intel Xeon).", "Together these used 3.6 vCPU-hours."]}}